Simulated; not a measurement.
{"formula": "C3H7MgNO7", "space_group": "P2_12_12_1", "property": "band gap", "method": {"name": "HSE06, without phonons or spin–orbit coupling, but for the values that name the coupling", "program": "dft"}, "notes": ["HSE06's band edges were sought on its k-mesh, at points where the ground state's bands lie at or near their edges, and where its own levels pointed to a narrower gap. So a place that symmetry doesn't fix is usually taken from those bands, and is only rough.", "Coordinates of k are in the reciprocal axes of the conventional cell."], "values": {"band_gap_eV": 6.66, "gap_type": "indirect", "valence_top_at": "Γ", "conduction_bottom_at": "zone-boundary point k = (0, 0.5, 0)", "least_direct_gap_eV": 6.69, "least_direct_gap_at": "near k = (0, 0.4, 0)", "band_gap_with_spin_orbit_eV": 6.66}, "structure": {"cell": {"a": 7.619, "b": 7.771, "c": 12.512}, "sites": [["N", "4a", 0.0038, 0.1354, 0.2307], ["H", "4a", 0.0399, 0.1463, 0.7091], ["H", "4a", 0.0585, 0.6075, 0.3411], ["H", "4a", 0.0891, 0.6702, 0.2114], ["H", "4a", 0.0935, 0.234, 0.2188], ["H", "4a", 0.0729, 0.3275, 0.0338], ["H", "4a", 0.2106, 0.0311, 0.2891], ["H", "4a", 0.214, 0.1646, 0.4819], ["Mg", "4a", 0.066, 0.4921, 0.5864], ["C", "4a", 0.0807, 0.7155, 0.7689], ["C", "4a", 0.1885, 0.7935, 0.0416], ["C", "4a", 0.1696, 0.2915, 0.9717], ["O", "4a", 0.0376, 0.8553, 0.0387], ["O", "4a", 0.092, 0.9878, 0.2685], ["O", "4a", 0.1017, 0.8633, 0.8085], ["O", "4a", 0.1342, 0.1687, 0.9112], ["O", "4a", 0.1918, 0.6205, 0.4667], ["O", "4a", 0.1871, 0.6436, 0.7065], ["O", "4a", 0.2386, 0.6833, 0.1095]], "relaxed_in": "r²SCAN+rVV10", "starting_structure": "a measured one from the Crystallography Open Database"}, "ground_state": {"method": "r²SCAN+rVV10", "program": "dft", "energy_above_hull_meV_per_atom": 219, "band_gap_eV": 5.26, "magnetic_order": "none"}, "notes_on_the_results": {"notes": ["Spin–orbit coupling doesn't change the gap in r²SCAN on this structure, and so is taken not to change HSE06's."], "on_the_method": {"known_error": "In our tests on 19 crystals other than halides to which it gave over 6 eV, HSE06 missed the measured gap, mostly an edge of absorption, by 0.65 eV on average, and was usually too narrow."}}, "run_times": {"this_property": ["HSE06 single point with band energies (76 atoms, 8 k-points, bands at 5 k-points): 62 s on 32 vCPUs (Intel Xeon).", "r²SCAN single point, 2 runs (76 atoms): 23 s (18 k-points) and 39 s (75 k-points) on 16 vCPUs (Intel Xeon).", "r²SCAN single point with band energies, 3 runs (76 atoms, 18 k-points): from 16 s (bands at 14 k-points) to 47 s (bands at 37 k-points) on 16 vCPUs, summing to 1.7 min.", "r²SCAN+SOC single point with band energies (76 atoms, 18 k-points, with a search for the band edges over many further k-points): 9.8 min on 16 vCPUs (Intel Xeon).", "Together these used 3.9 vCPU-hours.", "Of these, the runs added for a study of the band edges with spin–orbit coupling (methods run: r²SCAN, r²SCAN+SOC) used 3.3 vCPU-hours.", "A calculation may also rest on runs that weren't added for it."]}}